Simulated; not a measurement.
{"formula": "MnIr8", "space_group": "I4/mmm", "property": "surface energy and work function", "of": {"face": "(1 0 0)", "terminations": ["MnIr2, with 3 Ir at 1.35 Å beneath it as cut", "3 Ir, with 3 Ir at 1.37 Å beneath it as cut"]}, "method": {"name": "r²SCAN on a slab", "program": "dft", "known_error": "In our r²SCAN tests on four faces of Fe and Ni, work functions were 0.25 to 1.0 eV too low, and Fe's mean surface energy matched measurement; other magnets' are untested."}, "notes": ["The slab was started in the crystal's magnetic order, and no other was tried at the face.", "The surface stress is rough: in our test on one face of a metal, it went from 0.8 to 1.9 N/m with the mesh and the thickness.", "The moments are sizes, for each element's outermost atoms, however deep those lie. Each is within a sphere whose radius is about 0.4 of its atom's shortest bond, so a change in that bond at the face changes the value by that alone.", "The cut breaks 41.7 Ir–Ir (2.69 to 2.72 Å) and 16.0 Mn–Ir (2.70 to 2.71 Å) bonds per nm², for the two new faces together.", "The slab's two sides differ, so its energy and stress are their means, and any pair of numbers is in the order of the terminations.", "The slab is bare and stoichiometric. A learned potential (PET-OMat) chose its cut and starting positions, from which r²SCAN relaxed it, with its middle held. A reconstruction may have been missed, and no other thickness was tried.", "The values leave out spin–orbit coupling.", "The remaining notes are on the crystal's structure and ground state.", "r²SCAN can give a metal moments that are too large, or that the real one lacks, and can choose the wrong order."], "structure": {"cell": {"a": 8.134, "c": 3.831}, "sites": [["Mn", "2a", 0, 0, 0], ["Ir", "8h", 0.3346, 0.3346, 0], ["Ir", "8i", 0.3329, 0, 0]], "relaxed_in": "r²SCAN", "starting_structure": "a calculated one from the Alexandria database", "slab": {"atoms": 27, "thickness_A": 12.2, "surface_cell": {"a": 3.83, "b": 8.13, "gamma": 90.0}}}, "values": {"mean_surface_energy_J_per_m2": 2.91, "work_function_eV": [4.53, 5.07], "mean_tensile_surface_stress_averaged_over_directions_N_per_m": 1.9, "outer_atoms_move_out_from_slab_middle_A": [{"Mn": -0.05, "Ir": -0.11}, {"Ir": -0.16}], "moment_within_spheres_of_topmost_atoms_μB": [{"Mn": 3.98, "Ir": 0.48}, {"Mn": 3.44, "Ir": 0.43}], "their_moment_within_spheres_in_the_crystal_μB": [{"Mn": 3.32, "Ir": 0.21}, {"Mn": 3.32, "Ir": 0.28}]}, "ground_state": {"method": "r²SCAN", "program": "dft", "energy_above_hull_meV_per_atom": 26, "magnetic_order": "ferromagnetic"}, "notes_on_the_results": {"notes": ["Another cut of this face gives 2.9 J/m²."]}, "run_times": {"this_property": ["The learned potential PET-OMat, first guess at the structure, which DFT may not use (9 atoms): 8 s on 4 vCPUs (Intel Xeon).", "The learned potential PET-OMat, screening and relaxations of candidate slabs, 3 runs (at most 96 atoms): from 28 s (1 face) to 2.3 min (12 faces) on 16 vCPUs, summing to 3.7 min.", "r²SCAN relaxation in a fixed cell, 4 runs (spin-polarised, cell with vacuum): from 53 s (18 atoms, 60 k-points, 5 steps) to 2.5 min (54 atoms, 25 k-points, 6 steps) on 16 vCPUs (AMD EPYC), summing to 6.1 min.", "r²SCAN single point, 7 runs (spin-polarised): from 58 s (18 atoms, 135 k-points, cell with vacuum) to 2.7 min (54 atoms, 56 k-points, cell with vacuum) on 16 vCPUs (AMD EPYC), summing to 11 min.", "r²SCAN single point (9 atoms, 1,470 k-points, spin-polarised): 3.4 min on 4 vCPUs (Intel Xeon 6975P-C).", "Together these used 5.8 vCPU-hours.", "These runs were for 4 cuts of its faces together."]}}